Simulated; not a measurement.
{"film": "amorphous InGaZnO₄ of low density (5.53 g/cm³)", "defect": "an oxygen vacancy", "method": "Plane-wave PAW DFT in VASP 6.6.1, with the potentials In_d, Ga_d_GW, Zn, O and H, at 450 eV, in a periodic amorphous cell of about 72 metal atoms, made self-consistent at the one k-point (¼, ¼, ¼). Each run begins with a rough one in PBEsol, which in a charged cell gives a BRMIX warning, as it starts from neutral atoms. Every run is a single point at a structure that r²SCAN relaxed in our DFT code, in a cell that a learned potential had quenched. A defect's structure is a minimum from a search about one site. It needn't be the lowest there, nor its charge the stable one. The cell has one defect for about 100 O, and a uniform background cancels any charge. Its O are matched to the perfect film's by the least movement, which also names any vacant site, and a distance from the defect is from the nearest of that site and its H. r²SCAN and LAK are meta-GGAs, and HSE06 is a screened hybrid. A shift is a core electron's binding energy, as XPS sees it, less its element's mean in the perfect cell. An initial-state shift has no hole, and is that of the depth of r²SCAN's 1s level, for the metals too. A shift with the hole comes from the cost in total energy of taking an electron from one atom's O 1s, In 3d, Ga 2p or Zn 2p shell and out of the cell, while the valence electrons relax, without spin, and the atoms and the other core electrons are held. That cost less the 1s level's depth is set against its mean over eight O, or two atoms of that metal, drawn at random from the perfect cell, and the difference is added to the initial-state shift. A defect's cell is aligned with the perfect one on the levels of the half of the atoms that lie furthest from the defect. The atoms described are any hydroxyl's O, the nearest metal to any H on metal and, where electrons are trapped, the nearby metal or pair of metals whose spheres gain most s electrons in r²SCAN. Beside an H, those must also match the metals that hold the electrons in our DFT code. If that leaves no O or no metal, the most changed one is added, which is that within 4 Å whose 1s level the defect moves most, up or down. In, Ga and Zn count as bonded to O within 2.65, 2.35 and 2.5 Å, and to H within 2.45, 2.2 and 2.25, and H to O within 1.3.", "film's_making": "The film is modelled by 8 cubic, periodic and stoichiometric cells of 168 atoms, with no surface and no hydrogen of their own. A learned potential cooled each from a melt, at 10 K/ps from 1,900 to 700 K, in a swollen box that it then released, which left it less dense, with wider voids. r²SCAN relaxed the cells to zero pressure, though a cube keeps a shear stress of about 1 GPa, and aged them: it put a vacancy (neutral, and +2) or a proton at each O, or a hydride beside each metal atom, relaxed, undid that and relaxed again, and kept any form that was over 0.04 eV lower with no O–O or metal–metal bond. A wider search can still find lower ones. A sputtered or ALD film isn't made so, and its structure may differ.", "known_errors": "An initial-state shift can have the wrong sign beside a defect: in our first 450 or so defects, r²SCAN's hole added 0.4 to 1.0 eV at a hydroxyl, and took 0.3 to 1.0 eV from a metal with trapped electrons, 0.2 ± 0.1 from a hydride's metal and 0.1 ± 0.2 from an O beside a vacancy. Beside a charged defect that was alone, with no free carriers, the shifts would be roughly 0.2 eV higher for each positive charge and lower for each negative one, which can be 100% of them, and that isn't added. The few drawn atoms leave the zero of the shifts with a hole unsure by about 0.04 eV, or 8% of a shift of 0.5 eV. In five defects' cells, a cutoff of 600 eV or four k-points moved r²SCAN's shifts by at most 0.01 eV, or 2% of their mean size. Between gases, such shifts were within about 5% of those of PySCF with all electrons, though each metal had only two or three gases. No larger cell was tried, and no second code has repeated a film.", "lab_check": "Against hydroxyls' measured O 1s shifts in eight crystalline hydroxides and oxyhydroxides, r²SCAN's were 14% (0.16 eV) off on average, mostly too small, which passes our bar of 25%. LAK's and HSE06's were 12% off. In amorphous InGaZnO₄, ZnGa₂O₄ and ZnAl₂O₄, seven separations of O 1s from a metal's line, less the same in that metal's own oxide, were 92% (0.23 eV) off in r²SCAN, which misses that bar, though the sources themselves scatter by 0.1 to 0.3 eV. The shifts of metal–metal bonds in GaSe and InSe had the right sign and were 33% too small, but are too few for a test. No shift at a vacancy or a hydride was checked.", "series": "XPS shifts: oxygen vacancies in amorphous InGaZnO₄ of low density (5.53 g/cm³)", "cell": {"name": "cell 5, site 99", "atoms_with_no_defect": "In24 Ga24 Zn24 O96", "side_Å": 13.09, "film's_density_g/cm³": 5.53}, "charge": "+2", "metals_about_the_vacant_site_in_the_perfect_film": "InGaZn2", "atoms_within_4_Å_of_the_defect_or_described_below,_by_their_numbers_in_this_cell,_xyz_in_Å": "the vacant site: 0.00 0.00 0.00; Ga 28: 1.35 1.04 -1.68; In 20: -2.00 0.14 -1.42; Zn 58: -0.38 -2.44 0.02; O 166: -1.97 -1.53 0.54; O 74: -0.23 2.15 1.51; O 124: -0.23 0.96 -2.47; Zn 61: -0.28 0.73 2.72; O 161: -2.72 1.12 0.17; O 138: 1.35 -2.58 -0.58; O 130: -1.49 -1.82 -2.02; O 117: 2.42 -0.36 -2.00; O 89: 3.09 0.37 0.62; Zn 66: 2.87 -1.39 -0.35; Ga 27: -1.76 2.61 0.60; O 163: 1.89 2.52 -0.88; O 113: 1.33 -0.44 3.00; O 92: -1.33 -0.83 3.34; Ga 45: -2.52 -1.67 2.26; Ga 41: 2.92 0.14 2.40; O 152: 0.21 -3.28 1.93; O 134: -1.08 3.66 -0.75; Zn 65: 1.21 3.46 1.53", "atoms": [{"line": "O 1s of atom 124", "is": "the most changed O within 4 Å", "neighbours_(and_how_many_O_each_metal_has)": "Ga at 1.77 Å (3 O), In at 2.18 Å (5 O), In at 2.21 Å (5 O)", "from_the_defect_Å": 2.66, "in_the_perfect_film": "Ga at 1.83 Å (4 O), In at 2.09 Å (5 O), In at 2.19 Å (5 O)", "moved_from_there_Å": 0.13, "initial-state_shift_in_r²SCAN_eV": 0.5, "of_which_the_change_from_the_perfect_film_eV": 1.01, "shift_with_the_hole_eV": {"r²SCAN": 0.35, "LAK": 0.37, "HSE06": 0.4}}, {"line": "Ga 2p of atom 28", "is": "the most changed metal within 4 Å", "neighbours": "O at 1.76, 1.77 and 1.80 Å; nearest metal Ga at 2.94 Å", "from_the_defect_Å": 2.39, "in_the_perfect_film": "O at 1.83, 1.84, 1.86 and 1.86 Å; nearest metal In at 2.96 Å", "moved_from_there_Å": 0.54, "initial-state_shift_in_r²SCAN_eV": 1.03, "of_which_the_change_from_the_perfect_film_eV": 1.39, "shift_with_the_hole_eV": {"r²SCAN": 0.99, "LAK": 0.96, "HSE06": 1.08}}], "other_atoms_within_4_Å": {"columns": "the atom (and its neighbours), its distance from the defect in Å, its initial-state shift in r²SCAN, and the change in that from the perfect film, in eV", "rows": ["In 20 (5 O) 2.46 0.13 0.43", "Zn 58 (5 O, was 6 O) 2.47 -0.15 0.57", "O 166 (In2GaZn, was InGaZn) 2.55 -0.11 0.55", "O 74 (GaZn2) 2.64 0.23 0.35", "Zn 61 (4 O) 2.83 0.33 0.31", "O 161 (In2Ga) 2.95 -0.24 0.19", "O 138 (Zn4) 2.97 -0.39 0.36", "O 130 (In3Zn) 3.10 -0.25 0.25", "O 117 (Ga2Zn) 3.16 0.76 0.66", "O 89 (Ga2Zn) 3.17 0.55 0.20", "Zn 66 (4 O) 3.21 0.24 0.19", "Ga 27 (4 O) 3.21 -0.26 0.04", "O 163 (Ga2Zn) 3.27 0.62 0.58", "O 113 (In2GaZn) 3.31 0.32 0.08", "O 92 (In2GaZn) 3.69 0.63 0.20", "Ga 45 (4 O) 3.77 0.04 0.23", "Ga 41 (4 O) 3.78 0.61 0.06", "O 152 (InZn3) 3.81 -0.13 0.21", "O 134 (GaZn2) 3.88 -0.06 0.06", "Zn 65 (4 O) 3.97 0.11 0.08"]}, "initial-state_shifts_in_r²SCAN_of_the_cell's_95_O": {"mean_change_from_the_perfect_film_of_the_13_within_4_Å_eV": 0.36, "greatest_eV": {"here": 1.02, "at_the_same_sites_in_the_perfect_film": 0.98}, "number_over_+0.8_eV": {"here": 5, "at_the_same_sites_in_the_perfect_film": 4}}, "rough_addition_to_the_shifts_beside_the_defect_if_it_were_alone,_with_no_background_or_free_carriers,_as_a_point_charge_in_the_film's_calculated_static_permittivity_eV": 0.46, "mean_seconds_for_one_hole_on_16_vCPUs,_with_the_last_two_starting_from_r²SCAN's_orbitals": {"the start in PBEsol": 302, "r²SCAN": 524, "LAK": 576, "HSE06": 2950}, "run_times": ["r²SCAN ground state, with core levels and field gradients, in VASP, 2 runs (167 to 168 atoms): 621 to 653 s each on 16 vCPUs (AMD EPYC, Intel Xeon).", "single points with a core hole in r²SCAN, then LAK, then HSE06, in VASP, 2 runs (167 atoms): 3,660 to 5,048 s each on 16 vCPUs (AMD EPYC).", "LAK ground state, with core levels and field gradients, in VASP (167 atoms): 640 s on 16 vCPUs (Intel Xeon).", "HSE06 ground state, with core levels and field gradients, in VASP (167 atoms): 3,163 s on 16 vCPUs (Intel Xeon)."]}